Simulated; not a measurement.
{"formula": "MgBe2As2", "space_group": "P-3m1", "property": "lattice thermal conductivity", "of": {"temperature_K": 600}, "method": {"name": "the phonons' Boltzmann equation with three-phonon, four-phonon and isotope scattering, and wave-like tunnelling between branches, on forces from r²SCAN", "program": "The DFT code, phono3py 4.13 and FourPhonon 1.3, with our own scripts for the force constants", "known_error": "In our tests near 300 K, some in PBEsol, crystals that were too anharmonic for this method or had imaginary modes came out at 0.3 to 4 times the measured value."}, "notes": ["The crystal is taken as perfectly ordered, and any mixing of its elements on one kind of site, as in a solid solution, would usually lower the conductivity, and greatly if their masses differ widely.", "Wavevectors q are in the reciprocal axes of the conventional cell."], "caution": "Some of these results are doubtful; see the notes after them.", "values": {"conductivity_W_per_m_K": null}, "structure": {"cell": {"a": 3.779, "c": 6.416}, "sites": [["Mg", "1a", 0, 0, 0], ["Be", "2d", "1/3", "2/3", 0.375], ["As", "2d", "1/3", "2/3", 0.7362]], "relaxed_in": "r²SCAN", "starting_structure": "a calculated one from the Materials Project"}, "ground_state": {"method": "r²SCAN", "program": "dft", "energy_above_hull_meV_per_atom": 0, "magnetic_order": "none"}, "notes_on_the_results": {"notes": ["The conductivity isn't settled, since in displacements as large as thermal motion's at 600 K the cubic forces are 30.1% of the harmonic ones, and we trust force constants of the lattice at rest only up to 30%. Its phonons' widths are on average 3.3% of their frequencies. The fitted force constants give no imaginary phonon.", "The solution itself came to 5.17 W/(m K), as a mean over directions. That and the figures below may be far off, and count as no values. In our tests, crystals that were too anharmonic mostly came out at 0.4 to 0.9 times their measured conductivities, but CuI at 4 times. The force constants were fitted to the forces in 114 randomly displaced supercells, with Born charges found by perturbation theory with r²SCAN.", "By direction, the solution came to 5.88 W/(m K) in the plane of a and b, and 3.76 along c.", "The heat capacity is 2.50 MJ/(m³ K). In displacements as large as classical thermal motion's, the cubic forces are 30% of the harmonic ones. The strongest bonds set that figure, which says little of a loosely held atom. Over all the modes, most of which carry little heat, the phonons' widths are on average 3.3% of their frequencies, and would be 1.8% without four-phonon scattering. Four-phonon collisions make 23% of the scattering of those that carry the heat.", "Half of the heat is carried by phonons below 104 cm⁻¹, and nine tenths below 180, in a spectrum that reaches 540 and whose widest gap runs from 319 to 364. Half is carried by free paths of over 9.7 nm, in modes that hold 3.7% of the heat capacity. Half is carried by phonons that are faster than 3.0 km/s, and half by those that live longer than 3.2 ps. These medians follow whichever modes still carry the heat, so more scattering can raise them.", "By frequency, in steps of 50 cm⁻¹ from zero, the shares of the heat are 20, 26, 35, 11, 2, 0, 0, 0 and 1%, with 4% above 450. By branch, counted from the lowest at each wavevector, the first 6 carry 18, 28, 21, 11, 11 and 3%, and the other 9 together 8%.", "These are the 8 modes with the largest shares of the heat on this mesh of 2,601 wavevectors, each with its number of equivalent wavevectors, its frequency, speed and lifetime, and their joint share: branch 3 at q = (1/17, 0, 0), ×6, 39 cm⁻¹, 6.5 km/s, 16 ps, 3.0%; branch 1 at q = (1/17, 0, 1/9), ×6, 29 cm⁻¹, 3.5 km/s, 56 ps, 2.5%; branch 2 at q = (1/17, 0, 0), ×6, 24 cm⁻¹, 3.9 km/s, 38 ps, 2.4%; branch 2 at q = (1/17, 0, 1/9), ×6, 33 cm⁻¹, 3.8 km/s, 39 ps, 2.2%; branch 3 at q = (0, 0, 1/9), ×2, 36 cm⁻¹, 6.2 km/s, 25 ps, 1.5%; branch 2 at q = (0, 1/17, 1/9), ×6, 33 cm⁻¹, 3.9 km/s, 23 ps, 1.3%; branch 3 at q = (0, 1/17, 1/9), ×6, 48 cm⁻¹, 5.6 km/s, 9.3 ps, 1.1%; branch 3 at q = (1/17, 1/17, 0), ×6, 66 cm⁻¹, 6.0 km/s, 7.2 ps, 0.9%. The modes nearest Γ also stand for the longer waves that the mesh misses, so their shares, and those of the lowest frequencies, depend on the mesh. The four-phonon rates are sampled at random, so the lifetime and share of a mode that is scattered mostly that way can be far off.", "It would be 36% higher without four-phonon scattering, the same with one isotope of each element, and 1% higher by relaxation times. Tunnelling between modes gives 5% of it, or 0.27 W/(m K), which is left out of the shares of the heat above. Our own correction for the longest sound waves, which phono3py's mesh samples poorly, gives 6% of the conductivity. In grains of 100 nm, whose walls scatter every phonon, it is 4.31 W/(m K), or 83% as much. That includes 0.27 W/(m K) of tunnelling, which was calculated again with the walls' scattering added to the modes' widths. Of the heat in those grains, tunnelling aside, half is carried below 110 cm⁻¹ and nine tenths below 191, and the lowest three branches carry 62%. With tunnelling, the conductivity within such a grain is 4.93 W/(m K) along a, 4.93 along b and 3.07 along c. Tunnelling isn't calculated again for the mean values without four-phonon scattering and with one isotope of each element, but is held at 0.27 W/(m K).", "By the fitted force constants, the lowest optical mode at Γ is 104 cm⁻¹, moving the atoms mostly perpendicular to c, with 92% of its kinetic energy on As; and the lowest mode of the waves that double the cell, at A, is 61 cm⁻¹, moving the atoms mostly perpendicular to c, with 70% of its kinetic energy on As and 23% on Mg. A mode can be low because its atoms are heavy, so these shares needn't show which atom is held most loosely.", "A separate calculation of its harmonic spectrum, by frozen waves, found no imaginary mode at its own wavevectors.", "The remaining notes are on the crystal's structure and ground state.", "At its size, the gap in r²SCAN is typically 20 to 40% too narrow, by our tests, and can be under half the real one."]}, "run_times": {"this_property": ["Drawing of randomly displaced supercells: 1 s on 4 vCPUs (Intel Xeon).", "r²SCAN single point, 112 runs: from 9 s (20 atoms, 20 k-points) to 24 s (30 atoms, 18 k-points) on 4 vCPUs (AMD EPYC), summing to 29 min.", "r²SCAN single point, 6 runs: from 8 s (25 atoms, 30 k-points) to 13 s (30 atoms, 36 k-points) on 16 vCPUs (AMD EPYC), summing to 58 s.", "r²SCAN DFPT permittivity and Born charges with their ground state (5 atoms, 240 k-points, 648-point k-mesh for the density and further k-points of its own for the field's response): 52 s on 4 vCPUs (Intel Xeon Platinum 8259CL).", "phono3py and FourPhonon, phonon Boltzmann transport with three-phonon scattering and randomly sampled four-phonon processes, after a fit of force constants to given forces (5 atoms, 2,601 three-phonon q-points): 2.4 min on 16 vCPUs (Intel Xeon).", "Together these used 2.9 vCPU-hours."]}}